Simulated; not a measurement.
{"formula": "YAgP2S6", "space_group": "P-31c", "property": "one free layer's structure and bands, and the energy to peel it off the crystal", "method": {"name": "r²SCAN+rVV10, with HSE06 for the gap that is marked so", "program": "dft", "known_error": "In our tests its exfoliation energies lay within the wide scatter of measurements for three crystals and 35% under the one measurement for a fourth, the gaps of 11 monolayers were on average a fifth narrower than tunnelling spectra give on a substrate (which itself narrows them), and the ionisation energies of three dichalcogenides were within 0.15 eV of the usual values on a substrate, so that with the narrow gaps their affinities came out 0.4 to 0.6 eV too large, while wide-gap BN's ionisation energy was 1.5 eV too small. Those tests were all without HSE06."}, "notes": ["The layer's values leave out spin–orbit coupling.", "The shortest contact between the crystal's layers is S–S.", "The layer was relaxed with about 14 Å of vacuum between its images, keeping its symmetry, and wasn't tested for distortions or unstable vibrations. Its cell is converged to about 0.3% by its stress, with any steps made between relaxations in fixed cells.", "The space group and the ground state are the bulk crystal's, as are the sizes of the errors in the later notes, though their warnings about the method hold for the layer too.", "The remaining notes are on the crystal's structure and ground state.", "r²SCAN+rVV10 puts Cu's and Ag's filled d levels too high, so such a compound's gap is typically 0.6 to 1.1 eV too narrow, and can close."], "caution": "Some of these results are doubtful; see the notes after them.", "structure": {"free_layer": {"layer_group_in_its_standard_setting": "p312", "cell": {"a": 6.312, "b": 6.312, "gamma": 120.0}, "columns": ["element", "x", "y", "height_Å"], "atoms": [["Ag", 0.0, 0.0, 0.0], ["Y", 0.3333, 0.6667, 0.0], ["P", 0.6667, 0.3333, -1.118], ["P", 0.6667, 0.3333, 1.118], ["S", 0.3622, 0.3394, -1.701], ["S", 0.6606, 0.0228, -1.701], ["S", 0.9772, 0.6378, -1.701], ["S", 0.3622, 0.0228, 1.701], ["S", 0.6606, 0.6378, 1.701], ["S", 0.9772, 0.3394, 1.701]], "relaxed_in": "r²SCAN+rVV10"}, "bulk_crystal": {"cell": {"a": 6.312, "c": 13.005}, "sites": [["Ag", "2c", "1/3", "2/3", 0.25], ["Y", "2a", 0, 0, 0.25], ["P", "4f", "1/3", "2/3", 0.664], ["S", "12i", 0.0289, 0.3555, 0.6193]], "relaxed_in": "r²SCAN+rVV10", "starting_structure": "a guess, made by putting other elements into another crystal's structure, and relaxing or resizing it with learned potentials"}}, "values": {"exfoliation_energy_meV_per_Å2": 15.4, "exfoliation_energy_meV_per_atom": 53, "layer_band_gap_eV": 2.5, "layer_gap_is_direct": null, "layer_least_direct_gap_eV": 2.52, "layer_least_direct_gap_at": "K", "layer_band_gap_hse06_eV": 3.23, "layer_ionisation_energy_eV": 6.48, "layer_electron_affinity_eV": 3.99, "layer_magnetic_order": "none", "layer_thickness_between_outermost_nuclei_Å": 3.4, "layer_strain_when_freed_percent": 0.0, "layer_spacing_in_the_crystal_Å": 6.5, "shortest_contact_between_layers_Å": 3.71}, "ground_state": {"method": "r²SCAN+rVV10", "program": "dft", "energy_above_hull_meV_per_atom": 3, "magnetic_order": "none"}, "notes_on_the_results": {"notes": ["The layer's gap comes out indirect, with its valence top at a point 0.8 of the way from Γ to K and its conduction bottom at K, but by under 0.1 eV, too little for the method to settle.", "In HSE06, by the DFT code, at the same positions and without spin–orbit coupling, the layer's gap is 3.23 eV, direct or nearly so. The crystal's gap in HSE06 is 3.13 eV."]}, "run_times": {"this_property": ["r²SCAN+rVV10 single point, 8 runs: from 12 s (10 atoms, 16 k-points, cell with vacuum) to 25 s (20 atoms, 48 k-points) on 4 vCPUs (AMD EPYC), summing to 2.3 min.", "r²SCAN+rVV10 single point, 3 runs (20 atoms, 48 k-points): 9 s each on 16 vCPUs (AMD EPYC), summing to 27 s.", "r²SCAN+rVV10 relaxation in a fixed cell, 2 runs (10 atoms, 16 k-points, cell with vacuum): 16 s (5 steps) and 17 s (4 steps) on 4 vCPUs (AMD EPYC).", "r²SCAN+rVV10 single point with band energies (10 atoms, 16 k-points, bands at 18 k-points, cell with vacuum): 20 s on 4 vCPUs (AMD EPYC).", "r²SCAN+rVV10 single point with band energies (10 atoms, 16 k-points, bands at 36 k-points, cell with vacuum): 13 s on 16 vCPUs (AMD EPYC).", "HSE06 single point with band energies (10 atoms, 32 k-points, bands at 3 k-points, cell with vacuum): 30 s on 32 vCPUs (AMD EPYC).", "HSE06 single point with band energies (20 atoms, 32 k-points, bands at 3 k-points): 39 s on 16 vCPUs (AMD EPYC).", "Together these used 50 vCPU-minutes."]}}